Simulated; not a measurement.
{"formula": "Ir2ZrAl", "space_group": "P4/mmm", "property": "Mössbauer parameters", "of": {"nucleus": "193Ir"}, "method": {"name": "r²SCAN", "program": "dft", "known_error": "These runs use's own PAW data, which differ from the ground state's."}, "notes": ["Spin–orbit coupling is left out, which can move the gradients at and beside Ir. In our tests it moved some heavy elements' by next to nothing, and Bi's in Bi₂Se₃ by over half."], "caution": "The crystal's structure or ground state is in some doubt; see the notes after the results.", "structure": {"cell": {"a": 3.004, "c": 6.879}, "sites": [["Ir", "2g", 0, 0, 0.2786], ["Zr", "1c", 0.5, 0.5, 0], ["Al", "1d", 0.5, 0.5, 0.5]], "relaxed_in": "r²SCAN", "starting_structure": "a calculated one from the Alexandria database"}, "values": {"sites": {"Ir": {"isomer_shift_mm_per_s": 0.44, "quadrupole_splitting_mm_per_s": -0.68, "Vzz_1e21_V_per_m2": -4.39, "asymmetry": 0, "Vzz_axis": "along c"}}}, "ground_state": {"method": "r²SCAN", "program": "dft", "energy_above_hull_meV_per_atom": 39, "magnetic_order": "none"}, "notes_on_the_results": {"notes": ["The parameters are for atoms at rest. Velocities are for the γ ray of 73 keV. The splitting has the sign of eQVzz, for the ground level's tabulated quadrupole moment Q of +751 mb (Stone, IAEA, INDC(NDS)-0833, 2021).", "At Ir, a coarser mesh of k-points changes the quadrupole splitting by 0.04 mm/s.", "By Löwdin's projections in the DFT code, Ir's d orbitals hold 8.09 electrons, and dxy + dx²−y² − (dxz + dyz)/2 − dz² is −0.06, with z along the axis of Vzz. These counts move charge from anions to cations, so they compare only between sites with like neighbours, and to about 0.03 electron. A positive imbalance makes Vzz more positive, but uneven p orbitals, which aren't counted, often outweigh it.", "The isomer shift is against Ir metal, from the density at the nucleus by a straight line that is fitted to the measured shifts of 7 sites. So few sites make the known error itself unsure, and five of them are complex ions, which we calculated in salts of our own choice.", "The remaining notes are on the crystal's structure and ground state.", "Another structure of this formula, one from Alexandria in space group I4/mmm, lies 28 meV per atom below the crystal."]}, "run_times": {"this_property": ["r²SCAN single point with electric field gradients (4 atoms, 15,884 k-points): 53 s on 4 vCPUs (Intel Xeon).", "r²SCAN single point with electric field gradients on a coarser k-mesh as a check (4 atoms, 6,272 k-points): 96 s on 4 vCPUs (Intel Xeon).", "r²SCAN single point (4 atoms, 3,388 k-points): 15 s on 4 vCPUs (AMD EPYC).", "Together these used 11 vCPU-minutes."]}}